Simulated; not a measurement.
{"formula": "Mg3ZnS4", "space_group": "P-43m", "property": "point defect", "of": {"defect": "interstitial H"}, "method": {"name": "r²SCAN supercell at one k-point, searched from several starting structures in PBEsol, corrected for its size, and set against HSE06's band edges", "program": "VASP 6.6.1, with our DFT code for the band edges and the permittivity, and pydefect 0.10.1 for the correction", "known_error": "Hydrogen's levels were 0.07 eV from measured ones on average in eight semiconductors, though in wide gaps it came out deep where a shallow state is also seen; formation energies were 0.5 eV off for Schottky and Frenkel pairs, nearly all in halides, and a like calculation of neutral oxygen vacancies was 0.8 eV off."}, "notes": ["Charges from +1 to −1 were calculated, in a supercell of 48 atoms whose images lie 9.7 Å apart. There, at one mean-value k-point, away from Γ, VASP relaxed ten defect structures with PBEsol, and then, with r²SCAN, the best at each charge that the defect held. A relaxation stops, often at its first step in the second functional, once it is predicted to gain under 4 meV more in the first or 8 meV in the second, and that gain is counted. One that runs out of steps may have up to 50 meV left. The size correction (after Kumagai and Oba) uses a static permittivity of 6.8.", "Only its likeliest places were calculated, so a lower one may have been missed. Only the nearest neighbours are listed, so longer bonds may be left out. HSE06 often makes so wide a gap too narrow, by a few tenths of an eV or, in the widest, by over 2 eV, so levels may lie further from one edge or both than is given, and one just inside the true gap may be missed. The edges' error also passes into the formation energies of charged states, and of those with a shallow or localised carrier.", "The remaining notes are on the crystal's structure and ground state.", "The gap in r²SCAN is typically 20 to 30% too narrow, by our tests."], "values": {"host_band_gap_eV": 4.1, "stable_charges": [1, -1], "transition_levels": [{"charges": "+1/-1", "above_valence_band_eV": 2.46, "below_conduction_band_eV": 1.64}], "formation_energy_with_fermi_level_at_valence_band_top_eV": {"+1": -0.33, "0": 2.84, "-1": 4.59}, "formation_energy_with_fermi_level_in_mid_gap_eV": 1.72, "growth_for_these_energies": {"favours_the_defect": "most", "chemical_potentials_from_elements_at_0_K_eV": {"H": -0.71}, "in_equilibrium_with": ["H₂ gas at 1000 K and 1 bar"]}}, "structure": {"cell": {"a": 5.594}, "sites": [["Mg", "3c", 0, 0.5, 0.5], ["Zn", "1a", 0, 0, 0], ["S", "4e", 0.2437, 0.2437, 0.2437]], "relaxed_in": "r²SCAN", "starting_structure": "a calculated one from the Alexandria database"}, "ground_state": {"method": "r²SCAN", "program": "our DFT code", "energy_above_hull_meV_per_atom": 35, "magnetic_order": "none"}, "notes_on_the_results": {"notes": ["Aligned by the mean electrostatic potential, HSE06's valence-band top lies 0.45 eV below r²SCAN's, and its conduction-band bottom 0.08 eV above r²SCAN's, whose gap is 3.57 eV with the supercell's settings. Unless it is said below, a deep level stays put while those edges move, so its depth changes by that edge's shift.", "The level (+1/−1) takes more than one electron at once (negative U), and there the charge 0 lies 0.71 eV higher.", "At a charge of +1, it has 1 S at 1.35 Å, and one Zn atom has moved 0.8 Å away from it. At a charge of −1, it has 3 Mg at 1.97 Å.", "H₂ is taken as no richer than at 1000 K and 1 bar, and all else is at 0 K. Steam and hydrogen's other gaseous compounds are counted only as solids at 0 K, so in a crystal that hydrogen reduces easily the true formation energy is higher. With the Fermi level less than 0.33 eV above the valence-band top its energy is below zero, so it would form until it had pushed the Fermi level back."]}, "run_times": {"this_property": ["Our DFT code, r²SCAN single point (8 atoms, 54 k-points): 2 s on 4 vCPUs (AMD EPYC 9R45).", "Our DFT code, HSE06 single point (8 atoms, 32 k-points): 11 s on 16 vCPUs (AMD EPYC).", "Our DFT code, r²SCAN single point with band energies (8 atoms, 108 k-points, bands at 4 k-points): 6 s on 4 vCPUs (AMD EPYC).", "Our DFT code, r²SCAN DFPT Γ-point phonons, permittivity and Born charges with their ground state (8 atoms, 54 k-points, further k-points of its own for the field's response): 38 s on 4 vCPUs (AMD EPYC).", "pydefect, finite-size charge corrections, 10 runs: 2 to 3 s each on 4 vCPUs (AMD EPYC), summing to 22 s.", "Its runs, timed or not, include those on the perfect crystal, and any on an element, but not those behind its hull of competing phases."]}}